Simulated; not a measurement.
{"formula": "La8Ir2In", "space_group": "C2/m", "property": "relaxed structure and formation energy", "method": {"name": "r²SCAN", "program": "dft", "known_error": "On alloys and other crystals with few anions or none in our tests, it missed measured formation enthalpies by 0.05 eV per atom and volumes by 1.5% on average. Its competing phases and elements may have used any of our builds. Put on one zero, their energies agreed within 0.13 meV per atom in nine of ten, but about one magnetic run in fifty ended in another state."}, "notes": ["A learned potential took the relaxation's first steps, and DFT finished it. No distortion of lower symmetry was looked for, except any that an order of spins or orbitals brings, so the crystal may be unstable against one.", "The values with spin–orbit coupling rest on a further run, with no atom moved and the spins started along c. All the others leave it out.", "The hull is built from a list of measured and predicted phases of these elements, in the same method. Most of those were relaxed by a learned potential and then loosely by DFT, which in a few left the potential's cell as it was.", "In our tests the cohesive energies of 22 transition metals missed by 0.4 eV per atom on average, and a compound carries its elements' errors in proportion.", "The states at the Fermi level are averaged over about 0.1 eV.", "A label such as La1 counts that element's sites, in the structure's order.", "The formation energy is relative to double hcp La, fcc Ir and tetragonal In.", "Our list of phases has no other structure of this formula, so none was compared."], "caution": "Some of these results are doubtful; see the notes after them.", "structure": {"cell": {"a": 8.961, "b": 14.241, "c": 5.702, "beta": 102.96}, "sites": [["La", "4g", 0, 0.253, 0], ["La", "4i", 0.4021, 0, 0.2071], ["La", "8j", 0.2023, 0.1246, 0.5487], ["Ir", "4h", 0, 0.292, 0.5], ["In", "2a", 0, 0, 0]], "relaxed_in": "r²SCAN", "before_relaxation": {"source": "a calculated one from the Alexandria database", "space_group": "C2/m", "cell": {"a": 8.889, "b": 14.269, "c": 5.724, "beta": 103.77}, "sites": [["La", "4g", 0, 0.2501, 0], ["La", "4i", 0.4032, 0, 0.201], ["La", "8j", 0.2062, 0.124, 0.5534], ["Ir", "4h", 0, 0.2909, 0.5], ["In", "2a", 0, 0, 0]]}}, "values": {"formation_energy_eV_per_atom": -0.444, "energy_above_hull_meV_per_atom": 89, "cohesive_energy_eV_per_atom": 4.82, "band_gap_eV": 0.0, "states_at_fermi_level_per_eV_per_atom": 0.98, "unenhanced_sommerfeld_coefficient_mJ_per_K2_per_mol_of_atoms": 2.3, "density_g_per_cm3": 7.54, "volume_Å3_per_atom": 32.23, "magnetic_order": "antiferromagnetic", "kind_of_order_is_decided_in_this_method": false, "net_moment_μB_per_formula_unit": 0.0, "formation_energy_with_spin_orbit_eV_per_atom": -0.438, "band_gap_with_spin_orbit_eV": 0.0, "states_at_fermi_level_with_spin_orbit_per_eV_per_atom": 0.97, "dimensions_of_bonding": 3, "is_polar": false, "nearest_neighbours_Å": {"La–Ir": 2.9, "La–La": 3.24, "La–In": 3.53}, "neighbours": {"La1": "2 Ir at 2.90 Å (158° apart), 1 In at 3.60 Å and 8 La at 3.70 to 3.92 Å", "La2": "10 La (4 at 3.24 to 3.42 and 6 at 3.87 to 4.18 Å), 2 Ir at 3.42 Å and 1 In at 3.53 Å", "La3": "2 Ir at 2.97 and 2.99 Å (102° apart), 9 La at 3.42 to 4.18 Å and 2 In at 3.70 and 3.89 Å", "Ir": "8 La (6 at 2.90 to 2.99 and 2 at 3.42 Å)", "In": "12 La at 3.53 to 3.89 Å [cuboctahedron]"}, "lowest_mixture_of_other_formulas": [{"formula": "La3Ir", "space_group": "Pnma", "share_of_atoms": 0.606, "formation_energy_eV_per_atom": -0.535, "structure_is_from": "the Materials Project"}, {"formula": "La8IrIn3", "space_group": "P6_3mc", "share_of_atoms": 0.364, "formation_energy_eV_per_atom": -0.574, "structure_is_by_analogy": true}, {"formula": "La", "share_of_atoms": 0.03}], "energy_above_that_mixture_meV_per_atom": 89}, "notes_on_the_results": {"notes": ["The magnetic order is undecided, since the lowest states are too close to rank with confidence. DFT often gives a metal weak moments that the real one lacks, so this one's may not be real."]}, "run_times": {"relaxation_and_ground_state": ["The learned potential PET-MAD, first guess at the structure, which DFT may not use (11 atoms): 10 s on 4 vCPUs (Intel Xeon).", "r²SCAN single point, 2 runs (11 atoms): 33 s (96 k-points, light settings) and 78 s (30 k-points, spin-polarised) on 4 vCPUs (Intel Xeon).", "r²SCAN single point, 18 runs (spin-polarised): from 13 s to 2.5 min (both of those: 11 atoms, 96 k-points, light settings) on 16 vCPUs, summing to 22 min.", "r²SCAN relaxation (11 atoms, 135 k-points, spin-polarised, 7 steps): 47 s on 16 vCPUs (AMD EPYC).", "r²SCAN single point with band energies (22 atoms, 144 k-points, bands at 164 k-points, spin-polarised): 3.0 min on 16 vCPUs (AMD EPYC).", "r²SCAN single point with density of states (22 atoms, 30 k-points, 240-point k-mesh for the density of states, spin-polarised): 2.2 min on 16 vCPUs (Intel Xeon).", "r²SCAN+SOC single point with density of states (22 atoms, 30 k-points, 240-point k-mesh for the density of states): 21 min on 16 vCPUs (Intel Xeon).", "Together these used 13 vCPU-hours."]}}